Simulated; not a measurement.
{"formula": "InI2Br", "space_group": "P-1", "property": "relaxed structure and formation energy", "method": {"name": "r²SCAN+rVV10", "program": "dft", "known_error": "On layered crystals in our tests, it missed measured formation enthalpies by 0.08 eV per atom and volumes by 1.9% on average. Its competing phases and elements may have used any of our builds. Put on one zero, their energies agreed within 0.13 meV per atom in nine of ten, but about one magnetic run in fifty ended in another state."}, "notes": ["A learned potential took the relaxation's first steps, and DFT finished it. No distortion of lower symmetry was looked for, except any that an order of spins or orbitals brings, so the crystal may be unstable against one.", "The values with spin–orbit coupling rest on a further run, with no atom moved. All the others leave it out.", "The hull is built from a list of measured and predicted phases of these elements, in the same method. Most of those were relaxed by a learned potential and then loosely by DFT, which in a few left the potential's cell as it was.", "A label such as I1 counts that element's sites, in the structure's order.", "The formation energy is relative to fcc In, solid I₂ and solid Br₂.", "The gap of a halide in r²SCAN+rVV10 is typically 25 to 35% too narrow, by our tests.", "With spin–orbit coupling a gap in r²SCAN+rVV10 is usually too narrow, so it needn't be nearer the real one than the gap without."], "values": {"formation_energy_eV_per_atom": -0.742, "energy_above_hull_meV_per_atom": 3, "cohesive_energy_eV_per_atom": 2.5, "band_gap_eV": 2.14, "gap_is_direct": false, "least_direct_gap_eV": 2.18, "density_g_per_cm3": 5.08, "volume_Å3_per_atom": 36.63, "magnetic_order": "none", "formation_energy_with_spin_orbit_eV_per_atom": -0.735, "band_gap_with_spin_orbit_eV": 1.95, "least_direct_gap_with_spin_orbit_eV": 2.07, "dimensions_of_bonding": 2, "is_polar": false, "nearest_neighbours_Å": {"In–Br": 2.72, "In–I": 2.91}, "neighbours": {"In": "2 Br at 2.72 Å and 4 I at 2.91 Å [InBr₂I₄ octahedron, angles 86 to 93°]", "I1": "2 In at 2.91 Å (91° apart)", "I2": "2 In at 2.91 Å (91° apart)", "Br": "2 In at 2.72 Å (94° apart)"}, "shortest_distances_of_other_pairs_Å": {"In–In": 3.98}, "lowest_mixture_of_other_formulas": [{"formula": "InI3", "space_group": "C2/m", "share_of_atoms": 0.667, "formation_energy_eV_per_atom": -0.614, "structure_is_by_analogy": true}, {"formula": "InBr3", "space_group": "C2/m", "share_of_atoms": 0.333, "formation_energy_eV_per_atom": -1.007, "structure_is_from": "the Materials Project"}], "energy_above_that_mixture_meV_per_atom": 3}, "structure": {"cell": {"a": 7.014, "b": 7.071, "c": 7.737, "alpha": 64.21, "beta": 65.66, "gamma": 61.38}, "sites": [["In", "2i", 0.1635, 0.1649, -0.0002], ["I", "2i", 0.0863, 0.4161, 0.2523], ["I", "2i", 0.4227, 0.7601, 0.2562], ["Br", "2i", 0.2142, 0.9304, 0.7728]], "relaxed_in": "r²SCAN+rVV10", "before_relaxation": {"source": "a guess, made by putting other elements into another crystal's structure, and relaxing or resizing it with learned potentials", "space_group": "P-1", "cell": {"a": 7.097, "b": 7.12, "c": 8.075, "alpha": 64.79, "beta": 65.75, "gamma": 61.66}, "sites": [["In", "2i", 0.1644, 0.165, 0.0002], ["I", "2i", 0.075, 0.4214, 0.2439], ["I", "2i", 0.4217, 0.7679, 0.2434], ["Br", "2i", 0.2085, 0.9308, 0.7841]]}}, "notes_on_the_results": {"notes": ["Through its 4 I and 2 Br, In shares edges with 3 In.", "The strongest bonds, judged by their lengths, form layers, and the shortest contact between those is I–I at 4.04 Å.", "Another structure of this formula, one from the Materials Project in space group P1, lies 5 meV per atom above the crystal, which counts as a tie, and has nearly the same volume.", "No moments survive from a start with parallel spins.", "The band gap is indirect, from a point near k = (0.03, 0.16, −0.09) to a point near k = (0.46, 0.58, 0.38). The least direct gap lies at a point near k = (0.41, 0.6, 0.36). Here k is in the reciprocal axes of the conventional cell."]}, "run_times": {"relaxation_and_ground_state": ["The learned potential PET-MAD, first guess at the structure, which DFT may not use (8 atoms): 8 s on 4 vCPUs (AMD EPYC).", "r²SCAN+rVV10 single point (8 atoms, 48 k-points, spin-polarised): 8 s on 16 vCPUs (Intel Xeon).", "r²SCAN+rVV10 single point (8 atoms, 3×3×3 k-mesh): 8 s on 4 vCPUs (Intel Xeon).", "r²SCAN+rVV10 relaxation, 2 runs (8 atoms): 15 s (48 k-points, 8 steps) and 18 s (168 k-points, 2 steps) on 16 vCPUs (Intel Xeon).", "r²SCAN+rVV10 single point with band energies, 2 runs (8 atoms, 48 k-points): 6 s (bands at 126 k-points) and 15 s (bands at 83 k-points) on 16 vCPUs.", "r²SCAN+rVV10 single point with band energies (8 atoms, 48 k-points, bands at 30 k-points): 21 s on 4 vCPUs (Intel Xeon).", "r²SCAN+rVV10+SOC single point with band energies, 2 runs (8 atoms, 3×3×3 k-mesh): 6 s (bands at 16 k-points) and 9 s (with a search for the band edges over many further k-points) on 16 vCPUs.", "Together these used 23 vCPU-minutes."]}}